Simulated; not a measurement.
{"formula": "CaMg(AsO4)F", "space_group": "C2/c", "property": "lattice thermal conductivity", "of": {"temperature_K": 300}, "method": {"name": "the phonons' Boltzmann equation by relaxation times, with three-phonon and isotope scattering, and wave-like tunnelling between branches, on forces from r²SCAN", "program": "The DFT code and phono3py 4.13, with our own scripts for the force constants", "known_error": "In our tests near 300 K, some in PBEsol, crystals that were too anharmonic for this method or had imaginary modes came out at 0.3 to 4 times the measured value."}, "notes": ["An element's sites are numbered in the order in which the structure lists them.", "Wavevectors q are in the reciprocal axes of the conventional cell.", "The remaining notes are on the crystal's structure and ground state.", "The gap in r²SCAN is typically 20 to 30% too narrow, by our tests."], "caution": "Some of these results are doubtful; see the notes after them.", "structure": {"cell": {"a": 6.698, "b": 8.944, "c": 7.066, "beta": 113.42}, "sites": [["Ca", "4e", 0, 0.3322, 0.25], ["Mg", "4a", 0, 0, 0], ["As", "4e", 0, 0.6787, 0.25], ["O", "8f", 0.1133, 0.2152, 0.6203], ["O", "8f", 0.179, 0.438, 0.9231], ["F", "4e", 0, 0.0818, 0.25]], "relaxed_in": "r²SCAN", "starting_structure": "a calculated one from the Materials Project"}, "values": {"conductivity_W_per_m_K": null}, "ground_state": {"method": "r²SCAN", "program": "dft", "energy_above_hull_meV_per_atom": 0, "magnetic_order": "none"}, "notes_on_the_results": {"notes": ["The conductivity isn't settled, since the fitted force constants give imaginary phonons, among them a long sound wave of 9i cm⁻¹ at q = (0, 1/6, 0) (in the Brillouin zone of C2/c), moving the atoms mostly along c, with 29% of its kinetic energy on O (15% on O2 and 14% on O1), 28% on As and 26% on Ca, which may be the fit's error or a real instability.", "With the imaginary modes simply left out, phono3py gives 2.9 W/(m K) at 300 K, as a mean over directions, with principal values from 2.5 to 3.3. That is by relaxation times and tunnelling, and without four-phonon scattering. It may be far off, and counts as no value. In our test in DFT, five real crystals with modes of up to 110i cm⁻¹ came out at 0.3 to 1.9 times their measured conductivities.", "A separate calculation of its harmonic spectrum, by frozen waves, found no imaginary mode at its own wavevectors.", "The remaining notes are on the crystal's structure and ground state.", "The crystal's relaxation began in space group Cc with 16 atoms in the primitive cell, and ended within 0.03 Å of the higher symmetry of space group C2/c."]}, "run_times": {"this_property": ["Drawing of randomly displaced supercells: 2 s on 4 vCPUs (Intel Xeon).", "r²SCAN single point, 70 runs: from 8 s (80 atoms, 4 k-points) to 38 s (80 atoms, 6 k-points) on 16 vCPUs (AMD EPYC), summing to 15 min.", "r²SCAN single point, 20 runs: from 17 s to 28 s (both of those: 48 atoms, 2×2×2 k-mesh) on 4 vCPUs (AMD EPYC), summing to 7.3 min.", "r²SCAN DFPT permittivity and Born charges with their ground state (16 atoms, 48 k-points, further k-points of its own for the field's response): 13 s on 16 vCPUs (AMD EPYC).", "phono3py, harmonic phonons, after a fit of force constants to given forces (16 atoms, 490 q-points): 87 s on 16 vCPUs (AMD EPYC).", "phono3py, phonon Boltzmann transport by relaxation times with three-phonon scattering, after a fit of force constants to given forces (16 atoms, 490 q-points): 4.6 min on 16 vCPUs (AMD EPYC).", "Together these used 6.2 vCPU-hours."]}}